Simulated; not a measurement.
{"formula": "TaCoRuGa", "space_group": "F-43m", "property": "magnetocrystalline anisotropy and orbital moments", "method": {"name": "r²SCAN with spin–orbit coupling, in the projected form, by second variation, summed by tetrahedra", "program": "dft", "known_error": "On 20 ferromagnetic metals in our tests, given their measured structures and orders, it had the measured easy direction for 16 and the anisotropy constant within a factor of two for 10, but another order can reverse its sign. r²SCAN has no unique form for spins that can tilt. On 60 random magnets with small cells, in the DFT code but with smearing, older PAW data and coarser k-meshes, the spin–orbit part in its multicollinear form, which we trust less, differed from the projected form's by a median of 21%, and had the other sign for 6. In the projected form, second variation came within 10% of self-consistent runs for 56 of the 58 of those that had both."}, "notes": ["With so heavy an element, second variation can be a third off a self-consistent result.", "The anisotropy is for 0 K, and includes the dipolar energy. We haven't tested the orbital moments against measurements.", "The remaining notes are on the crystal's structure and ground state.", "r²SCAN puts the magnetic metals Cr, Fe and Co too low in energy beside many of their compounds, so one that has been made can seem unstable, most of all where that element is among its competing phases.", "r²SCAN can give a metal moments that are too large, or that the real one lacks, and can choose the wrong order."], "structure": {"cell": {"a": 6.06}, "sites": [["Ta", "4a", 0, 0, 0], ["Co", "4c", 0.25, 0.25, 0.25], ["Ru", "4d", 0.75, 0.75, 0.75], ["Ga", "4b", 0.5, 0.5, 0.5]], "relaxed_in": "r²SCAN", "starting_structure": "a calculated one from the Open Quantum Materials Database"}, "values": {"anisotropy_constant_MJ_per_m3": -1.07, "anisotropy_energy_meV_per_magnetic_atom": -0.37, "easy_plane_at_right_angles_to": "c", "direction_is_clear_of_the_k_point_error": true, "orbital_moments_μB": {"spins along c": {"Co": 0.065, "Ru": 0.007}, "spins along a": {"Co": 0.06, "Ru": 0.004}}}, "ground_state": {"method": "r²SCAN", "program": "dft", "energy_above_hull_meV_per_atom": 76, "magnetic_order": "antiferromagnetic"}, "notes_on_the_results": {"notes": ["In the calculated order, spins are opposed in 2/3 of the Co–Co pairs at 4.29 Å and in none at 6.06 Å. The real crystal's pattern can be another.", "Spin–orbit coupling is added to the collinear state by second variation. In r²SCAN the spin moments within atomic spheres are Co ±1.39, Ru ±0.15 μB.", "The spins lie in the plane at right angles to c. Along c they cost 0.371 meV per magnetic atom more, so K = −1.07 MJ/m³, to within about 0.06 from the k-points and how they are summed. The order has less symmetry than the crystal, and this is for the domain whose spins are reversed by the shortest step along [011] and kept by that along [110].", "In meV per magnetic atom, the energy along a less that along c is made of −0.380 from spin–orbit coupling in second variation with smearing, +0.017 from removing the smearing and −0.008 from the dipolar fields between the atoms (without a sample's shape). Half the change in each element's spin–orbit energy is Ta −0.148, Co −0.026, Ru −0.187, Ga +0.033. That splits what two elements cause together equally between them, and would add up to the first part if second order were exact.", "Orbital moments are means over a site's atoms, projected on orthogonalised (Löwdin) atomic orbitals, in second variation, and positive where parallel to the atom's spin.", "The dipolar part is summed over the spin density of the run without spin–orbit coupling. It leaves out each atom's field on itself, taking an atom to be all the points that lie nearest to it.", "In its projected form, r²SCAN sees the spin density only along the direction that is being tested, so a tilt of the spins away from that direction has no exchange field.", "The finest k-mesh has 3,456 points. The directions' energies are summed on it by tetrahedra, which have no smearing but converge more slowly with the k-mesh. The density, the spin and orbital moments and the elements' shares have a Gaussian smearing of 0.1 eV. The PAW data and the cutoff, of 561 eV, are the defaults of the DFT code."]}, "run_times": {"this_property": ["r²SCAN single point (8 atoms, 432 k-points, spin-polarised): 30 s on 4 vCPUs (Intel Xeon).", "NumPy and SciPy, dipolar sum over the spin density: 3 s on 4 vCPUs (Intel Xeon).", "r²SCAN single point with force-theorem magnetic anisotropy, continued from the converged state (8 atoms, 432 k-points, 3,456-point k-mesh for the non-self-consistent bands, spin-polarised): 5.1 min on 4 vCPUs (Intel Xeon).", "Together these used 23 vCPU-minutes."]}}